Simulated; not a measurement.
{"material": "amorphous SiO₂/largely crystalline HfO₂ with an oxide layer of In, at 3.6×10¹⁴ cations/cm²", "family": "thinner and thicker dipole layers between amorphous silica and largely crystalline hafnia", "design": {"dopant": "In", "codopant": null, "share": 50, "cations": 4}, "added_cations_1e14_per_cm2": {"In": 3.63}, "method": "Learned potentials made this structure. NEP89 quenched the two films, and PET-MAD relaxed them, and then, with every mass set to 25 u, melted the middle of the stack at 5000 K, held it at 3200 K for 4.5 ps, cooled it to 1400 K in 9 ps and then to 100 K, and relaxed it. r²SCAN at 500 eV (PAW, Γ point, dipole correction) then relaxed it for up to 12 steps, towards 0.12 eV/Å. Atoms tagged 0 stayed where the potentials put them, and those tagged 2 moved as one body. The undoped stacks' and crystalline oxides' values were calculated beforehand in the DFT code, with the same PAW files. A threshold shift is the vacuum step of a blank, which is the same stack with a layer of HfO₂, less this stack's. The blank's layer has as many cations as this one. What HSE06 adds to the blank is taken from a blank with eight. No cell was tested for whether bonds still join the silica to the hafnia.", "check_against_measurements": "At this dose the method failed its check. With La, Al and Y, mean shifts from the blank were 0.165 V off, where predicting no shift gives 0.166, though the three came out in the measured order. From the stack with no layer, which wasn't the check's zero, they were 0.05 V off. The measured values were interpolated or scaled from other doses, and the other elements and quantities are unchecked at this one. No measured shift was compared for In.", "limits": "There is no silicon channel, gate metal or fixed charge, and the layer was put at the interface by hand. The potentials have no explicit long-range electrostatics. PET-MAD's energies favour large dipoles more than r²SCAN's do, so it probably exaggerates differences between layers. The slab's free faces can set its gap. The melt's height is fixed by an assumed volume for each oxide, which the added thickness mostly repeats.", "note": "This is one small glass. Its step scatters from glass to glass by 0.6 to 1.2 V, depending on the layer, so only the mean of many is a prediction. A state's shares are as the DFT code divides it among the atoms, and another division would give other shares.", "zero_of_the_shifts": "The blank only adds HfO₂ to HfO₂, which should shift nothing, yet its vacuum step lies 0.21 ± 0.05 V from that of the stack with no layer, for an unknown cause. So the zero of these shifts is unsure by about that much, and those from the blank were mostly more negative than the measured ones. This layer's mean shift is negative from the blank and positive from the stack with no layer, so the calculation doesn't show which way it moves a threshold.", "threshold_shift_of_all_cells_V": {"mean": -0.152, "standard_error": 0.062, "cells": 127, "mean_from_the_stack_with_no_layer": 0.06}, "r2SCAN": {"vacuum_step_hafnia_less_silica_eV": -1.896, "slab_gap_eV": 3.428, "highest_filled_state_shares": {"Si": 0.02, "O": 0.95, "Hf": 0.0, "In": 0.02}, "lowest_empty_state_shares": {"Si": 0.02, "O": 0.54, "Hf": 0.13, "In": 0.31}, "threshold_shift_V": -0.076, "largest_force_left_eV_per_angstrom": 0.119, "dopants": {"In": {"effective_coordination_number": 4.38, "oxygen_bond_angstrom": 2.096, "share_of_its_oxygens_on_Si": 0.31, "share_of_its_oxygens_on_Hf": 0.69}}, "Si_O_Si_bridges": 43, "oxygens_on_one_Si": 10, "O_O_bonds": 0}, "structure_from_the_learned_potentials": {"cell_angstrom": [10.5, 10.5, 28.0], "elements": "Si O O O O O Si Si Si O O Si O O O O Si O Si O O Si Si O O O Si O O Si O O Si Si O Si O Si O O Si Si Si O O O O O Si O O O O O O O O O Si O O O Si O Si O Si O O O Si O Hf Hf Hf O O O O O O O O O O O O Hf Hf Hf O O Hf Hf Hf O Hf Hf O Hf Hf O O O O O Hf O O O Hf Hf O Hf O O O Hf O Hf O O O O O O O O Hf O O O O O O Hf Hf Hf O Hf O O O O In O In O O O In O O In", "tags": "1110001011101001010110000001010001111000110010010101001010110110100101012222112221122111111211222121212111221111211122122111122222122121222111221111111111", "positions_angstrom": [[9.492, 5.885, 11.279], [9.017, 5.056, 9.993], [4.552, 9.834, 10.285], [1.648, 9.165, 5.808], [3.771, 7.743, 5.43], [7.476, 1.032, 6.071], [3.293, 2.486, 12.493], [8.667, 5.42, 8.484], [7.684, 8.082, 14.419], [2.76, 1.255, 13.452], [6.184, 3.38, 11.339], [5.131, 8.196, 6.217], [10.097, 5.898, 15.332], [7.151, 5.95, 8.364], [3.136, 3.356, 7.374], [7.155, 8.059, 12.854], [9.757, 3.975, 6.462], [8.75, 5.307, 12.574], [4.71, 3.02, 7.346], [3.917, 2.023, 11.073], [1.958, 4.285, 9.615], [0.182, 9.459, 6.424], [2.316, 7.725, 6.127], [6.136, 0.165, 8.094], [9.752, 8.157, 6.087], [8.655, 4.036, 7.651], [6.038, 0.501, 6.534], [2.365, 9.651, 11.843], [9.465, 2.635, 5.657], [1.928, 4.76, 11.193], [4.958, 1.707, 6.408], [1.26, 6.576, 5.707], [10.224, 6.617, 6.272], [3.62, 8.829, 11.145], [4.493, 3.059, 13.37], [5.381, 2.374, 10.406], [9.625, 3.324, 14.764], [5.891, 5.716, 7.376], [1.317, 1.88, 8.675], [0.708, 3.971, 7.179], [6.028, 10.175, 9.677], [3.532, 6.631, 13.007], [0.189, 0.71, 8.834], [9.818, 6.382, 7.843], [8.684, 9.88, 11.934], [0.458, 9.828, 8.0], [9.933, 0.17, 5.708], [6.357, 1.05, 10.49], [9.016, 1.282, 6.425], [1.977, 3.416, 12.175], [6.062, 6.858, 6.202], [10.312, 0.635, 10.384], [9.345, 1.273, 8.045], [4.539, 5.926, 8.267], [3.294, 7.701, 10.018], [2.402, 7.455, 7.737], [0.322, 0.482, 12.901], [9.585, 5.311, 5.534], [1.811, 10.459, 13.152], [3.192, 5.609, 11.73], [4.741, 8.423, 7.788], [6.999, 8.964, 10.2], [9.594, 0.686, 11.854], [5.104, 2.772, 8.89], [7.93, 8.551, 11.506], [5.697, 9.625, 5.711], [1.774, 3.389, 8.244], [0.583, 5.634, 11.445], [5.662, 4.224, 6.776], [7.251, 6.555, 15.069], [3.788, 7.325, 8.544], [9.025, 7.428, 11.054], [4.561, 4.508, 22.13], [8.061, 9.761, 22.148], [6.31, 1.844, 21.033], [8.061, 0.729, 20.756], [2.817, 7.468, 18.887], [1.847, 9.793, 14.677], [6.312, 8.466, 22.517], [4.562, 3.255, 20.545], [8.064, 8.51, 20.563], [8.187, 7.459, 17.18], [6.322, 9.855, 18.147], [6.308, 5.656, 22.562], [6.307, 0.41, 22.569], [4.456, 9.799, 16.401], [7.62, 1.617, 16.739], [4.463, 3.032, 18.27], [4.536, 8.705, 18.192], [6.442, 6.286, 17.028], [2.885, 4.318, 18.434], [4.561, 0.728, 20.748], [8.511, 4.902, 14.416], [1.228, 2.939, 18.438], [4.56, 9.762, 22.145], [1.06, 0.729, 20.749], [1.06, 4.51, 22.135], [8.045, 2.855, 18.142], [4.563, 8.508, 20.561], [6.2, 0.389, 15.983], [8.059, 4.508, 22.133], [2.893, 1.857, 18.941], [2.811, 0.412, 22.566], [6.999, 9.167, 15.392], [9.966, 7.203, 18.994], [4.402, 1.859, 16.556], [2.812, 7.098, 21.042], [9.807, 3.216, 22.508], [9.273, 8.324, 14.372], [9.823, 2.208, 18.856], [2.817, 0.49, 16.222], [9.744, 6.104, 17.308], [9.814, 8.469, 22.518], [8.013, 8.89, 18.525], [1.016, 7.42, 16.868], [9.78, 9.754, 18.276], [8.061, 5.984, 20.75], [9.81, 1.847, 21.037], [6.258, 7.322, 18.843], [9.812, 7.099, 21.043], [2.812, 5.657, 22.563], [2.434, 9.889, 17.837], [8.658, 1.919, 12.286], [6.276, 2.336, 18.928], [6.176, 0.988, 14.122], [2.812, 3.217, 22.501], [1.056, 3.256, 20.551], [9.812, 0.412, 22.57], [2.811, 1.845, 21.031], [8.06, 3.256, 20.548], [2.697, 4.703, 15.62], [9.81, 5.657, 22.563], [1.062, 5.981, 20.749], [4.589, 7.151, 16.91], [1.061, 8.507, 20.561], [6.842, 2.42, 12.973], [1.061, 9.763, 22.144], [6.311, 7.099, 21.041], [6.31, 3.214, 22.502], [0.947, 8.707, 18.502], [0.426, 4.52, 17.525], [4.617, 6.046, 14.008], [4.562, 5.981, 20.744], [2.811, 8.469, 22.515], [0.662, 7.796, 14.744], [2.11, 6.98, 13.684], [0.925, 3.792, 15.376], [1.504, 2.039, 16.584], [5.363, 4.522, 17.034], [8.073, 4.81, 17.406], [2.771, 6.023, 17.264], [6.831, 3.808, 14.406], [4.226, 7.985, 12.366], [4.71, 4.278, 14.964]]}, "structure_after_r2SCAN": {"cell_angstrom": [10.5, 10.5, 28.0], "elements": "Si O O O O O Si Si Si O O Si O O O O Si O Si O O Si Si O O O Si O O Si O O Si Si O Si O Si O O Si Si Si O O O O O Si O O O O O O O O O Si O O O Si O Si O Si O O O Si O Hf Hf Hf O O O O O O O O O O O O Hf Hf Hf O O Hf Hf Hf O Hf Hf O Hf Hf O O O O O Hf O O O Hf Hf O Hf O O O Hf O Hf O O O O O O O O Hf O O O O O O Hf Hf Hf O Hf O O O O In O In O O O In O O In", "tags": "1110001011101001010110000001010001111000110010010101001010110110100101012222112221122111111211222121212111221111211122122111122222122121222111221111111111", "positions_angstrom": [[9.718, 5.955, 11.195], [9.131, 5.091, 9.975], [4.678, 9.843, 10.243], [1.648, 9.165, 5.808], [3.771, 7.743, 5.43], [7.476, 1.032, 6.071], [3.488, 2.504, 12.5], [8.667, 5.42, 8.484], [8.108, 7.943, 14.204], [2.886, 1.284, 13.44], [6.299, 3.423, 11.251], [5.131, 8.196, 6.217], [10.568, 5.805, 15.101], [7.151, 5.95, 8.364], [3.136, 3.356, 7.374], [7.381, 7.968, 12.728], [9.757, 3.975, 6.462], [9.064, 5.344, 12.519], [4.71, 3.02, 7.346], [4.01, 2.028, 11.058], [2.034, 4.226, 9.628], [0.182, 9.459, 6.424], [2.316, 7.725, 6.127], [6.136, 0.165, 8.094], [9.752, 8.157, 6.087], [8.655, 4.036, 7.651], [6.038, 0.501, 6.534], [2.54, 9.658, 11.828], [9.465, 2.635, 5.657], [2.135, 4.798, 11.154], [4.958, 1.707, 6.408], [1.26, 6.576, 5.707], [10.224, 6.617, 6.272], [3.761, 8.841, 11.098], [4.762, 2.913, 13.358], [5.461, 2.4, 10.376], [10.177, 3.204, 14.565], [5.891, 5.716, 7.376], [1.317, 1.88, 8.675], [0.708, 3.971, 7.179], [6.146, 10.192, 9.661], [3.942, 6.551, 12.807], [0.189, 0.71, 8.834], [9.818, 6.382, 7.843], [8.746, 9.934, 11.934], [0.458, 9.828, 8.0], [9.933, 0.17, 5.708], [6.457, 1.078, 10.49], [9.016, 1.282, 6.425], [2.212, 3.535, 12.28], [6.062, 6.858, 6.202], [10.445, 0.55, 10.388], [9.345, 1.273, 8.045], [4.539, 5.926, 8.267], [3.296, 7.749, 10.003], [2.402, 7.455, 7.737], [0.474, 0.404, 12.909], [9.585, 5.311, 5.534], [1.987, 10.45, 13.127], [3.497, 5.583, 11.514], [4.741, 8.423, 7.788], [7.166, 9.003, 10.129], [9.768, 0.653, 11.852], [5.104, 2.772, 8.89], [8.116, 8.564, 11.41], [5.697, 9.625, 5.711], [1.774, 3.389, 8.244], [0.826, 5.739, 11.353], [5.662, 4.224, 6.776], [7.7, 6.435, 14.886], [3.788, 7.325, 8.544], [9.259, 7.498, 10.934], [5.162, 4.452, 21.858], [8.663, 9.705, 21.876], [6.912, 1.788, 20.762], [8.662, 0.673, 20.484], [3.384, 7.396, 18.626], [2.166, 9.706, 14.585], [6.914, 8.41, 22.246], [5.164, 3.199, 20.274], [8.666, 8.454, 20.291], [8.762, 7.354, 16.941], [6.858, 9.774, 17.892], [6.91, 5.6, 22.291], [6.909, 0.354, 22.298], [4.977, 9.685, 16.107], [8.19, 1.501, 16.455], [5.054, 2.954, 18.026], [5.073, 8.642, 17.911], [7.005, 6.195, 16.832], [3.473, 4.243, 18.188], [5.162, 0.672, 20.476], [8.963, 4.717, 14.307], [1.818, 2.873, 18.17], [5.162, 9.706, 21.873], [1.662, 0.673, 20.477], [1.662, 4.454, 21.864], [8.639, 2.733, 17.842], [5.165, 8.452, 20.29], [6.725, 0.289, 15.741], [8.661, 4.452, 21.862], [3.478, 1.784, 18.679], [3.412, 0.356, 22.294], [7.57, 9.066, 15.235], [10.558, 7.13, 18.74], [4.977, 1.739, 16.352], [3.414, 7.042, 20.771], [10.409, 3.16, 22.237], [9.689, 8.137, 13.974], [10.416, 2.131, 18.588], [3.364, 0.426, 15.993], [10.312, 6.009, 17.075], [10.415, 8.412, 22.247], [8.568, 8.813, 18.245], [1.542, 7.344, 16.616], [10.336, 9.671, 17.985], [8.663, 5.928, 20.478], [10.412, 1.791, 20.766], [6.854, 7.256, 18.608], [10.414, 7.043, 20.772], [3.414, 5.601, 22.291], [3.022, 9.822, 17.624], [8.931, 1.982, 12.181], [6.882, 2.261, 18.663], [6.528, 0.822, 13.881], [3.414, 3.161, 22.229], [1.658, 3.2, 20.28], [10.414, 0.356, 22.298], [3.412, 1.789, 20.76], [8.662, 3.2, 20.276], [3.24, 4.641, 15.405], [10.412, 5.601, 22.292], [1.664, 5.925, 20.478], [5.158, 7.056, 16.669], [1.663, 8.451, 20.29], [7.069, 2.326, 12.764], [1.662, 9.707, 21.872], [6.913, 7.043, 20.77], [6.911, 3.158, 22.231], [1.503, 8.642, 18.234], [1.024, 4.456, 17.266], [5.15, 5.953, 13.64], [5.164, 5.925, 20.473], [3.412, 8.413, 22.244], [1.064, 7.695, 14.51], [2.57, 6.792, 13.613], [1.498, 3.718, 15.067], [2.079, 1.982, 16.327], [5.935, 4.437, 16.82], [8.652, 4.681, 17.08], [3.305, 5.955, 17.023], [7.256, 3.649, 14.238], [4.496, 7.989, 12.231], [5.233, 4.3, 14.765]]}, "run_times": ["melt and quench of 2 cells with the learned potential PET-MAD, 64 runs (154 atoms): 1,990 to 5,156 s each on 4 vCPUs (AMD EPYC, Intel Xeon).", "r²SCAN relaxation, 127 runs (154 atoms): 94 to 569 s each on 16 vCPUs (AMD EPYC, Intel Xeon).", "HSE06 single point, 4 runs (154 atoms): 332 to 412 s each on 16 vCPUs (AMD EPYC)."]}